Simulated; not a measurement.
{"formula": "RbTlAl2Br8", "space_group": "R-3", "property": "effective masses", "method": {"name": "r²SCAN+rVV10 without spin–orbit coupling or phonons, as the bare bands' conductivity masses, averaged over each edge's carriers at 300 K", "program": "The DFT code and BoltzTraP2 26.3.1", "known_error": "Without spin–orbit coupling, masses in compounds of Tl, Pb, Bi, Po or At can be far off, and in our tests on two lead chalcogenides were about four times the measured ones or more."}, "notes": ["A carrier's mass is the harmonic mean over directions.", "The distance to the next band is the least at one k-point, among the states within 0.1 eV of the edge.", "Spin–orbit coupling on its heavy atoms can change the masses markedly.", "Coordinates of k are in the reciprocal axes of the conventional cell.", "The remaining notes are on the crystal's structure and ground state.", "Without spin–orbit coupling, the gap in r²SCAN+rVV10 of a halide of Tl or Pb is typically about 10% too narrow.", "With spin–orbit coupling a gap in r²SCAN+rVV10 is usually too narrow, so it needn't be nearer the real one than the gap without."], "values": {"electron_mass_mₑ": 0.51, "electron_masses_by_direction_mₑ": {"in the ab plane": 0.45, "along c": 0.72}, "electron_density_of_states_mass_mₑ": 0.51, "effective_density_of_conduction_states_at_300_K_per_cm3": 9e+18, "conduction_bottom_at": "zone-boundary point k = (0, 0, 1.5)", "distance_to_the_next_conduction_band_eV": 0.7, "hole_mass_mₑ": 2.7, "hole_masses_by_direction_mₑ": {"in the ab plane": 2.1, "along c": 7.2}, "hole_density_of_states_mass_mₑ": 6.8, "effective_density_of_valence_states_at_300_K_per_cm3": 4.4e+20, "valence_top_at": "near k = (0.14, 0.1, 0.08)", "distance_to_the_next_valence_band_eV": 0.2}, "structure": {"cell": {"a": 7.024, "c": 28.645}, "sites": [["Rb", "3a", 0, 0, 0], ["Tl", "3b", 0, 0, 0.5], ["Al", "6c", 0, 0, 0.2581], ["Br", "6c", 0, 0, 0.3384], ["Br", "18f", -0.0038, 0.394, 0.4357]], "relaxed_in": "r²SCAN+rVV10", "starting_structure": "a calculated one from the Alexandria database"}, "ground_state": {"method": "r²SCAN+rVV10", "program": "dft", "energy_above_hull_meV_per_atom": 8, "magnetic_order": "none"}, "run_times": {"this_property": ["r²SCAN+rVV10 single point with band energies, 5 runs (12 atoms, 25 k-points): from 8 s (bands at 35 k-points) to 22 s (bands at 261 k-points) on 16 vCPUs, summing to 65 s.", "r²SCAN+rVV10 single point with band energies (12 atoms, 25 k-points, bands at 1 k-point): 6 s on 4 vCPUs (Intel Xeon).", "BoltzTraP2, band interpolation and Boltzmann transport (12 atoms, 6 bands, 505 irreducible k-points): 5 s on 4 vCPUs (AMD EPYC).", "Together these used 18 vCPU-minutes."]}}